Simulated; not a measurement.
{"formula": "CoSnF6", "space_group": "R-3", "property": "surface energy and band edges", "of": {"face": "(0 1 -1 2)", "termination": "half a plane of F, with 2 F at 1.36 Å and CoSn at 1.85 Å beneath it as cut"}, "method": {"name": "r²SCAN+U (U = 2.3 eV on Co) on a slab, with HSE06 for the band edges that are marked so", "program": "dft", "known_error": "Magnets with a gap are untested, and on ten faces of other crystals ionisation energies were on average 0.8 eV too low in r²SCAN and 0.4 eV off in HSE06, and up to 1.7 and 1.1 too low. No slab in those tests had a U."}, "notes": ["The slab was started in the crystal's magnetic order, and no other was tried at the face.", "The moments are sizes, for each element's outermost atoms, however deep those lie. Each is within a sphere whose radius is about 0.4 of its atom's shortest bond, so a change in that bond at the face changes the value by that alone.", "The cut leaves half of one plane on each side, and a face that ends in a whole plane can have very different values.", "The cut breaks 7.0 Co–F (2.04 Å) bonds per nm², for the two new faces together.", "In the slab's middle, the orbitals that have a U started from the crystal's own filling. Near its faces they went on from a thinner slab's, which had started from that too. The free atoms were slightly shaken. The outer ions' other fillings weren't searched, and one may lie lower.", "The slab is bare and stoichiometric. A learned potential (PET-OMat) chose its cut and starting positions, from which r²SCAN+U relaxed it, with its middle held. A reconstruction may have been missed.", "The values leave out spin–orbit coupling.", "The remaining notes are on the crystal's structure and ground state.", "In our tests on five chlorides and bromides, the gap in r²SCAN with a U was up to 1.5 eV too narrow. We have tested no fluoride, whose gap may be several eV too narrow.", "r²SCAN+U can choose the wrong magnetic order, or give one to a crystal that really has none."], "caution": "Some of these results are doubtful; see the notes after them.", "values": {"surface_energy_J_per_m2": 0.44, "ionisation_energy_eV": 8.66, "electron_affinity_eV": 5.33, "ionisation_energy_hse06_eV": 9.18, "electron_affinity_hse06_eV": 5.0, "gap_at_face_eV": 3.33, "tensile_surface_stress_averaged_over_directions_N_per_m": 0.2, "outer_atoms_move_out_from_slab_middle_A": {"F": 0.02}, "moment_within_spheres_of_topmost_atoms_μB": {"Co": 2.61}, "their_moment_within_spheres_in_the_crystal_μB": {"Co": 2.66}}, "structure": {"cell": {"a": 5.183, "c": 13.849}, "sites": [["Co", "3a", 0, 0, 0], ["Sn", "3b", 0, 0, 0.5], ["F", "18f", 0.0066, 0.3738, 0.2489]], "relaxed_in": "r²SCAN+U (U = 2.3 eV on Co)", "starting_structure": "a calculated one from the Materials Project", "slab": {"atoms": 80, "thickness_A": 18.8, "surface_cell": {"a": 5.18, "b": 11.0, "gamma": 90.0}}}, "ground_state": {"method": "r²SCAN+U", "program": "dft", "energy_above_hull_meV_per_atom": 0, "magnetic_order": "antiferromagnetic"}, "notes_on_the_results": {"notes": ["In HSE06 the crystal and the slab may have their open shells in different states, so its band edges are less sure."]}, "run_times": {"this_property": ["The learned potential PET-OMat, first guess at the structure, which DFT may not use (16 atoms): 9 s on 4 vCPUs (Intel Xeon).", "The learned potential PET-OMat, screening and relaxations of candidate slabs, 4 runs: from 66 s (at most 96 atoms, 1 face) to 8.7 min (at most 96 atoms, 13 faces) on 16 vCPUs, summing to 14 min.", "r²SCAN+U relaxation in a fixed cell, 9 runs (spin-polarised): from 22 s (16 atoms, 56 k-points, 5 steps) to 6.2 min (96 atoms, 8 k-points, cell with vacuum, 6 steps) on 16 vCPUs, summing to 29 min.", "r²SCAN+U single point (16 atoms, 56 k-points, spin-polarised): 24 s on 4 vCPUs (AMD EPYC).", "r²SCAN+U single point, 11 runs (spin-polarised): from 16 s (16 atoms, 72 k-points) to 5.1 min (96 atoms, 12 k-points, cell with vacuum) on 16 vCPUs (AMD EPYC), summing to 15 min.", "r²SCAN+U single point with band energies, 3 runs (spin-polarised, cell with vacuum): from 3.8 min (80 atoms, 8 k-points, bands at 22 k-points) to 6.5 min (96 atoms, 12 k-points, bands at 29 k-points) on 16 vCPUs (AMD EPYC), summing to 16 min.", "r²SCAN+U single point with band energies (16 atoms, 32 k-points, bands at 1 k-point, spin-polarised): 11 s on 4 vCPUs (AMD EPYC).", "HSE06 single point (16 atoms, 32 k-points, spin-polarised): 24 s on 16 vCPUs (AMD EPYC).", "HSE06 single point (48 atoms, 6 k-points, spin-polarised, cell with vacuum): 1.8 h on 16 vCPUs (AMD EPYC).", "HSE06 single point, unfinished, 2 runs (64 atoms, spin-polarised, cell with vacuum): 6.7 h (6 k-points) and 10 h (3 k-points) on 16 vCPUs (AMD EPYC).", "Together these used 315 vCPU-hours.", "These runs were for 3 cuts of its faces together."]}}